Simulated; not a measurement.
{"formula": "MnGa4", "space_group": "Im-3m", "property": "dilute substitutional solute", "of": {"solute": "Cu"}, "method": {"name": "r²SCAN supercell, relaxed in a fixed cell and corrected for its strain", "program": "dft", "known_error": "In pure non-magnetic metals, plain r²SCAN missed 22 measured heats of solution by 0.13 eV on average and up to 0.5, 32 changes of volume by 0.6 Å³ and up to 3.8, with transition metals' the worst, and 18 bindings with a vacancy by 0.07 eV and up to 0.2, and all three heats at saturation were 0.3 to 0.7 eV too high; no compound was checked; no magnet was checked in this functional."}, "notes": ["One atom of Cu took the place of one of Ga or Mn in an antiferromagnetic supercell of 60 atoms that repeats every 9.6 Å, and the atoms were relaxed in the fixed cell. Each of two unlike sites was calculated.", "The remaining notes are on the crystal's structure and ground state.", "r²SCAN can give a metal moments that are too large, or that the real one lacks, and can choose the wrong order."], "values": {"replaces": "Ga", "heat_of_solution_from_its_element_eV": 0.52, "chemical_potential_of_the_replaced_atom_for_that_heat_from_its_element_eV": -0.08, "heat_of_solution_at_saturation_eV": 0.67, "change_of_volume_Å3_per_solute_atom": -3.2}, "structure": {"cell": {"a": 5.569}, "sites": [["Mn", "2a", 0, 0, 0], ["Ga", "8c", 0.25, 0.25, 0.25]], "relaxed_in": "r²SCAN", "starting_structure": "a calculated one from the Materials Project"}, "ground_state": {"method": "r²SCAN", "program": "dft", "energy_above_hull_meV_per_atom": 0, "magnetic_order": "antiferromagnetic"}, "notes_on_the_results": {"notes": ["Its heat of solution on Ga is 0.52 eV, counted from fcc Cu (space group Fm-3m). That is for the growth of the host that favours the solute most, with a chemical potential, counted from the element at 0 K, of −0.08 eV for Ga, in equilibrium with solid MnGa from the Materials Project. The heat would be 1.62 eV on Mn, in the growth that favours each. So those differences needn't be site preferences. The Cu prefers the site of Ga to that of Mn by 1.41 eV where the host is grown poorest in Ga, and the site of Ga to that of Mn by 1.03 eV where it is poorest in Mn. At saturation the heat on Ga is 0.67 eV, with chemical potentials, counted from the elements at 0 K, of −0.16 eV for Cu and −0.08 eV for Ga, in equilibrium with solid CuGa from our own calculations and solid MnGa from the Materials Project. That heat depends on how stable solid CuGa really is, for which only a predicted structure was used. The higher the heat at saturation, the less dissolves.", "With the Cu on Ga, relaxing moves the nearest atoms: 2 Mn by 0.05 Å outwards; 6 Ga by 0.17 Å inwards. The Cu stays on the site, and as nearest neighbours has 2 Mn at 2.47 Å and 6 Ga at 2.62 Å. By the cell's stress and the host's bulk modulus, each atom of Cu would shrink the crystal by 3.2 Å³, or 19% of a mean atom's volume. The Cu has next to no moment.", "On Mn the Cu would change the volume by +6.2 Å³, has a moment of 0.14 μB, and has 8 Ga at 2.42 Å.", "No site between the atoms was calculated. Each cell was relaxed again after the Cu had been pushed 0.3 Å off its place, so that no symmetry could hold it. That gained no more than 0.02 eV. A lower form may still have been missed. Zero-point motion and the entropy of vibrations are left out."]}, "run_times": {"this_property": ["Choice of a supercell: 3 s on 16 vCPUs (AMD EPYC).", "r²SCAN single point (10 atoms, 864 k-points, spin-polarised): 11 min on 4 vCPUs (Intel Xeon Platinum 8124M).", "r²SCAN single point, 8 runs (spin-polarised): from 41 s (60 atoms, 18 k-points) to 13 min (60 atoms, 144 k-points) on 16 vCPUs (AMD EPYC), summing to 25 min.", "r²SCAN relaxation in a fixed cell, 6 runs (60 atoms, 18 k-points, spin-polarised): from 60 s to 3.0 min (both of those: 4 steps) on 16 vCPUs (AMD EPYC), summing to 14 min.", "Together these used 11 vCPU-hours.", "Its runs, timed or not, include those on the perfect crystal, but not any shared ones behind its elements' energies and its competing phases."]}}